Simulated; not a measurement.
{"formula": "La2Pd2SbAs", "space_group": "P-6m2", "property": "band gap", "method": {"name": "HSE06, without phonons or spin–orbit coupling, but for the values that name the coupling", "program": "dft", "known_error": "In our tests HSE06 closed several narrow gaps, of up to 0.3 eV, and an optical one of 0.75 eV. A zero can also be false where the real crystal has a lower symmetry."}, "values": {"band_gap_eV": 0.0, "band_gap_with_spin_orbit_eV": 0.0}, "structure": {"cell": {"a": 4.52, "c": 8.157}, "sites": [["La", "2g", 0, 0, 0.2398], ["Pd", "1c", "1/3", "2/3", 0], ["Pd", "1f", "2/3", "1/3", 0.5], ["Sb", "1d", "1/3", "2/3", 0.5], ["As", "1e", "2/3", "1/3", 0]], "relaxed_in": "r²SCAN", "starting_structure": "a calculated one from the Open Quantum Materials Database"}, "ground_state": {"method": "r²SCAN", "program": "dft", "energy_above_hull_meV_per_atom": 19, "band_gap_eV": 0.0, "band_gap_with_spin_orbit_eV": 0.0, "magnetic_order": "none"}, "notes_on_the_results": {"notes": ["The valence and conduction bands overlap, by at least 0.45 eV.", "When HSE06 is made self-consistent with spin–orbit coupling, any gap is still under 0.05 eV."]}, "run_times": {"this_property": ["HSE06 single point with band energies (6 atoms, 144 k-points, bands at 3 k-points): 32 s on 16 vCPUs (AMD EPYC).", "HSE06+SOC single point (6 atoms, 144 k-points): 2.4 min on 16 vCPUs (AMD EPYC).", "Together these used 47 vCPU-minutes."]}}